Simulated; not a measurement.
{"formula": "Cs2Ti5O11", "space_group": "C2/m", "property": "band gap", "method": {"name": "HSE06, without phonons or spin–orbit coupling, but for the values that name the coupling", "program": "dft"}, "notes": ["HSE06's band edges were sought on its k-mesh, at points where the ground state's bands lie at or near their edges, and where its own levels pointed to a narrower gap. So a place that symmetry doesn't fix is usually taken from those bands, and is only rough.", "Coordinates of k are in the reciprocal axes of the conventional cell."], "values": {"band_gap_eV": 4.65, "gap_type": "indirect", "valence_top_at": "near k = (1, 0.46, 0)", "conduction_bottom_at": "zone-boundary point k = (0, 0, 0.5)", "least_direct_gap_eV": 4.7, "least_direct_gap_at": "zone-boundary point k = (1, 0, −0.5)", "band_gap_with_spin_orbit_eV": 4.65}, "structure": {"cell": {"a": 22.633, "b": 3.804, "c": 14.943, "beta": 118.55}, "sites": [["Cs", "4i", 0.0223, 0, 0.3344], ["Cs", "4i", 0.0915, 0, 0.0265], ["Ti", "4i", 0.2478, 0, 0.8637], ["Ti", "4i", 0.2805, 0, 0.6839], ["Ti", "4i", 0.3086, 0, 0.506], ["Ti", "4i", 0.3388, 0, 0.3298], ["Ti", "4i", 0.3655, 0, 0.1443], ["O", "4i", 0.1595, 0, 0.8598], ["O", "4i", 0.1888, 0, 0.6893], ["O", "4i", 0.2167, 0, 0.5168], ["O", "4i", 0.2448, 0, 0.346], ["O", "4i", 0.2717, 0, 0.1709], ["O", "4i", 0.3074, 0, 0.9927], ["O", "4i", 0.3188, 0, 0.8184], ["O", "4i", 0.3486, 0, 0.6458], ["O", "4i", 0.3768, 0, 0.4744], ["O", "4i", 0.4044, 0, 0.2992], ["O", "4i", 0.4415, 0, 0.1464]], "relaxed_in": "r²SCAN", "starting_structure": "a calculated one from the Materials Cloud three-dimensional crystals database, as copied in the data set Massive Atomic Diversity"}, "ground_state": {"method": "r²SCAN", "program": "dft", "energy_above_hull_meV_per_atom": 0, "band_gap_eV": 3.43, "magnetic_order": "none"}, "notes_on_the_results": {"notes": ["Spin–orbit coupling doesn't change the gap in r²SCAN on this structure, and so is taken not to change HSE06's."], "on_the_method": {"known_error": "In our tests on 35 oxides of early transition metals to which it gave over 4 eV, HSE06's gap was always wider than the measured one, mostly an edge of absorption, by 1.0 eV on average."}}, "run_times": {"this_property": ["HSE06 single point with band energies (36 atoms, 12 k-points, bands at 7 k-points): 50 s on 16 vCPUs (AMD EPYC).", "r²SCAN+SOC single point with band energies (36 atoms, 24 k-points, with a search for the band edges over many further k-points): 41 s on 16 vCPUs (AMD EPYC).", "Together these used 24 vCPU-minutes.", "Of these, the runs added for a study of the band edges with spin–orbit coupling (methods run: r²SCAN+SOC) used 11 vCPU-minutes.", "A calculation may also rest on runs that weren't added for it."]}}